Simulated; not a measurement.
{"what": "The least recoil energy that knocks F off a surface, as in sputtering and in the ion step of plasma atomic layer etching", "surface": "Si(111), with one Cl on each top Si atom, then modified (Cl replaced by F: 1 in the cell, or 0.9 per nm²)", "kick": "It's given to the F atom, along the outward normal.", "series": "Other records change the material, its ending, the modifier, its coverage, the kicked atoms or the angle.", "method": "Born–Oppenheimer molecular dynamics in plane-wave PAW DFT, with r²SCAN in VASP, a cutoff of 400 eV and no dipole correction. It has a shifted 2×2 mesh, Gaussian smearing of 0.08 eV, whose free energy it follows, and the PAW files Cl, F, H and Si.", "search": "The kicked atoms are given one common velocity, and the rest start still, at 0 K. Velocity Verlet moves them on VASP's forces, with no thermostat and a time step that keeps each move under about 0.1 Å. As bonds stretch, the electrons are solved again from spin-polarised starts, and a lower state is taken. A trial near the threshold then goes back to about where that state became the lower. The energy that it still gains is added to the outward motion of the kicked atoms and their ligands. A trial ends once the leading atom has turned back, or has come clear, with whatever it carries, by 2.5 Å more than the covalent radii's sum and at least 4 Å, or by 0.8 Å less once it's over the whole slab and pulled by under 0.2 eV/Å. One that does neither in 1.6 ps or 700 steps, or that nears the slab's next image, counts as not leaving. One that is clear counts as leaving if it has energy to spare. That is its kinetic energy along the normal, less the binding that remains and the numerical drift of the total energy, of which a hot molecule, or one with atoms that weren't kicked, is charged only its rise's share. The binding comes from the slab and the fragment calculated apart, each neutral and as it stands. Kicks are tried until one that takes it off and one that doesn't lie within 6%. That assumes that a stronger kick never does less, which can fail where the atom runs into others or can take them with it. Where that seemed likely, a weaker kick was tried too.", "limits": "This is one site and one direction, and counts only the first flight. What leaves is taken to be neutral, and the electrons stay in their lowest state that was found. Their total spin is free to change, which a real flight may be too quick for, and would then cost more. There are no vibrations, which would spread the threshold, and no spin–orbit coupling, which would lower it for a heavy open-shell atom. It isn't the ion energy at which sputtering begins, since an ion passes on only part of its energy, and that has to be turned outwards.", "check_against_measurements": "Three thresholds in r²SCAN were checked against electron-beam damage. A threshold's largest part is the energy to free an atom, which was checked by 24 elements' cohesive energies, without zero-point or spin–orbit terms. In r²SCAN those are a mean of 0.36 eV (6%) off, and the differences between elements 0.51 eV (25%), of which 94% have the right sign. The three thresholds meet the marks that were set beforehand, but those differences miss theirs, of 20%, so a comparison between elemental solids is rough. Its bonds to other elements weren't checked.", "slab": "Cl₈FH₉Si₅₄, over 115 Å². The slab was cut from the bulk crystal, with 3 bilayers and an H-capped back. The lowest bilayer and its H are held. The modified layer is the lowest, in r²SCAN+rVV10 in our DFT code, of those that learned potentials proposed after 4,534 trial structures. A plasma leaves a layer that is less ordered, and often thicker. Its lattice is r²SCAN+rVV10's, from our DFT code. Its free atoms were relaxed in r²SCAN in VASP, to a largest force of 0.02 eV/Å.", "threshold_in_r²SCAN": {"eV": 6.61, "between_eV": [6.351, 6.7], "found": "where the spare energy vanishes, by interpolation", "the_F_leaves_just_above_it_as": "F", "ratio_to_the_frozen_removal_energy": 1.15}, "the_kicked_atoms": {"about": "In r²SCAN, before the kick. Bonds are judged by distance, up to 1.25 times the covalent radii's sum, but none is counted between a compound's cations, and only one for an H on a non-metal. Bader's charges scatter by about 0.1 e between like atoms, and divide a bond between the host's own atoms unreliably.", "kicked_mass_Da": 19.0, "depth_of_the_F_under_the_highest_atom_Å": 0.46, "bonds_to_the_rest_Å": {"F–Si": [1.61]}, "Bader_charges_e": {"the_kicked_F": -0.85, "mean_of_the_atoms_that_hold_it": {"Si": 0.77}}, "the_slab's_gap_on_these_k_points_eV": 1.36}, "frozen_removal_energy": {"about": "The energy to take the kicked atoms far away with every atom frozen, theirs and the slab's, as single points on the r²SCAN structure. The slab and the free atoms are each neutral, and each the lowest that a few starting spins led to. The other methods start from r²SCAN's electronic states, and only rVV10 has long-range dispersion. Nothing relaxes, so it's more than a desorption energy.", "eV": {"r²SCAN": 5.73, "r²SCAN+rVV10": 5.79, "PBEsol": 6.09, "RPBE": 5.5, "HSE06": 5.6}, "the_methods": "agree that it costs energy", "spread_eV": 0.6, "spread_%_of_r²SCAN's": 10.4, "moments_in_r²SCAN_μB": {"free F": 1, "the slab that is left": 1.0}}, "trials_in_r²SCAN": [{"kick_eV": 6.351, "outcome": "F comes clear, but would fall back", "after_fs": 78, "steps_calculated": 38, "highest_rise_Å": 2.77, "kinetic_energy_along_the_normal_eV": 0.28, "binding_that_remains_eV": 0.56, "spare_eV": -0.34, "gained_by_changes_of_spin_state_eV": 0.02, "drift_of_the_total_energy_%_of_the_kick": 0.9}, {"kick_eV": 6.7, "outcome": "F leaves", "after_fs": 71, "steps_calculated": 36, "highest_rise_Å": 3.0, "kinetic_energy_along_the_normal_eV": 0.69, "binding_that_remains_eV": 0.51, "spare_eV": 0.13, "gained_by_changes_of_spin_state_eV": 0.04, "drift_of_the_total_energy_%_of_the_kick": 0.8}, {"kick_eV": 8.328, "outcome": "F leaves", "after_fs": 43, "steps_calculated": 35, "highest_rise_Å": 2.76, "kinetic_energy_along_the_normal_eV": 2.68, "binding_that_remains_eV": 0.53, "spare_eV": 2.07, "gained_by_changes_of_spin_state_eV": 0.01, "drift_of_the_total_energy_%_of_the_kick": 1.0}], "the_slowest_flight_that_left": {"about": "In r²SCAN, after the kick of 6.7 eV. The rise, the kinetic energy and the pull are along the normal, for the centre of mass of the kicked atoms with any ligands that hung on them, less any that have broken away. Their moment is that within the PAW spheres, which hold only part of it.", "columns": ["fs", "rise_Å", "kinetic_energy_eV", "the_cell's_potential_energy_eV", "pull_back_eV_per_Å", "moment_μB"], "rows": [[6.87, 0.53, 4.95, 1.73, 4.14, 0.0], [15.3, 1.06, 3.02, 3.46, 3.05, 0.0], [24.22, 1.5, 1.88, 4.48, 2.19, 0.0], [37.98, 2.03, 1.15, 5.32, 0.96, 0.48], [55.1, 2.56, 0.81, 5.74, 0.39, 0.53], [71.22, 3.0, 0.69, 5.82, 0.2, 0.56]], "hardest_pull_eV_per_Å": 4.23, "at_a_rise_of_Å": 0.45, "as_F_comes_clear": {"angle_from_the_normal_deg": 1, "kinetic_energy_of_its_sideways_motion_eV": 0.0, "kinetic_energy_of_the_slab_eV": 0.25, "largest_move_of_an_atom_of_the_slab_Å": 0.52}}, "least_energy_of_a_particle_that_could_give_the_kick": {"about": "By the kinematics of one elastic head-on collision, from the r²SCAN threshold. They hold only for one direct hit from behind the atom, as by an electron that has crossed a thin foil, and aren't thresholds for a plasma's ions.", "an_ion_eV": {"He": 11.5, "Ne": 6.61, "Ar": 7.56, "Kr": 11.0, "Xe": 15.0}, "an_electron_keV": 54.3}, "tests_of_the_method": {"The frozen removal energy in r²SCAN on a Γ-centred 3×3 mesh": {"eV": 5.73, "difference_eV": 0.0, "difference_%": 0.0}}, "structure": {"about": "In Å, with atoms counted from 0.", "cell": [[11.531, 0.0, 0.0], [-5.766, 9.986, 0.0], [0.0, 0.0, 24.6]], "symbols": ["Si", "Si", "Si", "Si", "Si", "Si", "Si", "Si", "Si", "Si", "Si", "Si", "Si", "Si", "Si", "Si", "Si", "Si", "H", "H", "H", "H", "H", "H", "H", "H", "H", "Si", "Si", "Si", "Si", "Si", "Si", "Si", "Si", "Si", "Si", "Si", "Si", "Si", "Si", "Si", "Si", "Si", "Si", "Si", "Si", "Si", "Si", "Si", "Si", "Si", "Si", "Si", "Si", "Si", "Si", "Si", "Si", "Si", "Si", "Si", "Si", "Cl", "Cl", "Cl", "Cl", "Cl", "Cl", "Cl", "Cl", "F"], "positions": [[1.922, 7.767, 3.495], [5.766, 1.11, 3.495], [3.844, 4.438, 3.495], [5.766, 7.767, 3.495], [9.609, 1.11, 3.495], [7.687, 4.438, 3.495], [-1.922, 7.767, 3.495], [1.922, 1.11, 3.495], [0.0, 4.438, 3.495], [0.0, 6.658, 4.28], [3.844, 0.0, 4.28], [1.922, 3.329, 4.28], [3.844, 6.658, 4.28], [7.687, 0.0, 4.28], [5.766, 3.329, 4.28], [-3.844, 6.658, 4.28], [0.0, 0.0, 4.28], [-1.922, 3.329, 4.28], [1.922, 7.767, 2.0], [5.765, 1.11, 2.0], [3.843, 4.438, 2.0], [5.765, 7.767, 2.0], [9.609, 1.11, 2.0], [7.687, 4.438, 2.0], [-1.922, 7.767, 2.0], [1.922, 1.11, 2.0], [0.0, 4.438, 2.0], [3.843, 6.658, 6.63], [7.687, 0.0, 6.628], [5.765, 3.33, 6.628], [-3.845, 6.658, 6.63], [-0.001, 0.0, 6.63], [-1.923, 3.329, 6.627], [-0.001, 6.659, 6.627], [3.843, 0.0, 6.628], [1.922, 3.329, 6.627], [1.92, 5.547, 7.411], [0.0, 8.878, 7.414], [3.844, 2.219, 7.414], [5.765, 5.548, 7.419], [3.843, 8.877, 7.419], [7.687, 2.219, 7.414], [-1.921, 5.547, 7.41], [-3.844, 8.877, 7.419], [0.0, 2.221, 7.411], [5.765, 5.547, 9.776], [3.843, 8.877, 9.776], [7.687, 2.219, 9.769], [-1.923, 5.548, 9.764], [-3.844, 8.877, 9.776], [-0.001, 2.219, 9.765], [1.921, 5.548, 9.765], [-0.001, 8.876, 9.768], [3.843, 2.219, 9.769], [3.84, 4.438, 10.538], [1.92, 7.764, 10.538], [5.765, 1.109, 10.539], [7.691, 4.438, 10.538], [5.765, 7.766, 10.545], [9.61, 1.112, 10.538], [0.0, 4.438, 10.532], [-1.921, 7.764, 10.538], [1.92, 1.112, 10.538], [1.905, 7.741, 12.598], [5.765, 1.111, 12.599], [5.765, 7.768, 12.605], [9.624, 1.138, 12.598], [-1.906, 7.74, 12.598], [1.906, 1.138, 12.598], [3.811, 4.44, 12.598], [7.719, 4.44, 12.598], [-0.001, 4.439, 12.145]], "held_atoms": [0, 1, 2, 3, 4, 5, 6, 7, 8, 9, 10, 11, 12, 13, 14, 15, 16, 17, 18, 19, 20, 21, 22, 23, 24, 25, 26], "kicked_atoms": [71], "direction_of_the_kick": [0, 0, 1], "moves_of_over_0.2_Å_by_the_end_of_the_trial_at_6.7_eV": {"Si 48": [0.12, -0.07, 0.19], "Si 50": [0.0, 0.14, 0.19], "Si 51": [-0.11, -0.07, 0.19], "Si 60": [0.0, 0.0, 0.52], "F 71": [0.0, -0.01, 3.0]}}, "run_times": ["r²SCAN relaxation in VASP (72 atoms): 229 s on 32 vCPUs (AMD EPYC).", "single point in VASP (r²SCAN), 7 runs (71 to 72 atoms): 71 to 505 s each on 32 vCPUs (AMD EPYC, Intel Xeon).", "single points of a free atom or molecule in VASP, in several spin states (r²SCAN) (1 atoms): 45 s on 16 vCPUs (AMD EPYC).", "a leg of a r²SCAN trajectory in VASP, 4 runs (72 atoms): 869 to 4,681 s each on 32 vCPUs (AMD EPYC).", "single points in VASP (r²SCAN, r²SCAN+rVV10, PBEsol, RPBE), 2 runs (71 to 72 atoms): 193 to 204 s each on 32 vCPUs (AMD EPYC, Intel Xeon).", "single points of a free atom or molecule in VASP, in several spin states (r²SCAN, r²SCAN+rVV10, PBEsol, RPBE) (1 atoms): 59 s on 16 vCPUs (AMD EPYC).", "r²SCAN single point in VASP, with Bader's charges by critic2 (72 atoms): 163 s on 32 vCPUs (AMD EPYC).", "single points in VASP (r²SCAN, HSE06), 2 runs (71 to 72 atoms): 947 to 2,256 s each on 32 vCPUs (AMD EPYC).", "single points of a free atom or molecule in VASP, in several spin states (r²SCAN, HSE06) (1 atoms): 47 s on 16 vCPUs (AMD EPYC)."]}